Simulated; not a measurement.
{"formula": "Zr2Cr3Ir", "space_group": "Cmcm", "property": "Mössbauer parameters", "of": {"nucleus": "193Ir"}, "method": {"name": "r²SCAN", "program": "dft", "known_error": "These runs use the DFT code's usual PAW data, as the ground state did."}, "notes": ["The hyperfine field rests on the calculated magnetic order, leaves out its orbital and dipolar parts, which can be as large, and isn't given as a value. It has hardly been tested at this nucleus, and may be several times off.", "Spin–orbit coupling is left out, which can move the gradients at and beside Ir. In our tests it moved some heavy elements' by next to nothing, and Bi's in Bi₂Se₃ by over half.", "The gradients are those of the magnetic state, whose order, uneven filling of the orbitals or slight distortion can give a site a gradient or an asymmetry that the structure's symmetry forbids.", "Where the asymmetry is near 1, the signs and Vzz's axis say little.", "The remaining notes are on the crystal's structure and ground state.", "r²SCAN puts the magnetic metals Cr, Fe and Co too low in energy beside many of their compounds, so one that has been made can seem unstable, most of all where that element is among its competing phases.", "r²SCAN can give a metal moments that are too large, or that the real one lacks, and can choose the wrong order."], "caution": "The crystal's structure or ground state is in some doubt; see the notes after the results.", "values": {"sites": {"Ir": {"isomer_shift_mm_per_s": 1.79, "quadrupole_splitting_mm_per_s": -2.02, "Vzz_1e21_V_per_m2": -11.6, "asymmetry": 0.9, "Vzz_axis": "along c", "contact_hyperfine_field_T": null}}}, "structure": {"cell": {"a": 5.286, "b": 8.56, "c": 8.661}, "sites": [["Zr", "8f", 0, 0.3348, 0.0641], ["Cr", "4c", 0, 0.8264, 0.25], ["Cr", "8g", 0.248, 0.5859, 0.25], ["Ir", "4a", 0, 0, 0]], "relaxed_in": "r²SCAN", "starting_structure": "a calculated one, made by putting other elements into a structure from the Materials Project or the Crystallography Open Database and relaxing it with the learned potential PET-OMat"}, "ground_state": {"method": "r²SCAN", "program": "dft", "energy_above_hull_meV_per_atom": 115, "magnetic_order": "ferrimagnetic"}, "notes_on_the_results": {"notes": ["The parameters are for atoms at rest. Velocities are for the γ ray of 73 keV. The splitting has the sign of eQVzz, for the ground level's tabulated quadrupole moment Q of +751 mb (Stone, IAEA, INDC(NDS)-0833, 2021).", "At Ir the calculation gives a contact hyperfine field of −21.0 T, counted as positive along the crystal's net spin moment.", "By Löwdin's projections in the DFT code, Ir's d orbitals hold 7.97 electrons, and dxy + dx²−y² − (dxz + dyz)/2 − dz² is +0.03, with z along the axis of Vzz. These counts move charge from anions to cations, so they compare only between sites with like neighbours, and to about 0.03 electron. A positive imbalance makes Vzz more positive, but uneven p orbitals, which aren't counted, often outweigh it.", "The isomer shift is against Ir metal, from the density at the nucleus by a straight line that is fitted to the measured shifts of 7 sites. So few sites make the known error itself unsure, and five of them are complex ions, which we calculated in salts of our own choice.", "The remaining notes are on the crystal's structure and ground state.", "The crystal's relaxation began in space group P6_3/mmc with 12 atoms in the primitive cell, and didn't keep that symmetry.", "A non-collinear magnetic order, of which none was calculated, is likely to be lower."]}, "run_times": {"this_property": ["r²SCAN single point with electric field gradients (12 atoms, 960 k-points, spin-polarised): 44 s on 16 vCPUs (AMD EPYC).", "r²SCAN single point with electric field gradients on a coarser k-mesh as a check (12 atoms, 500 k-points, spin-polarised): 3.1 min on 4 vCPUs (Intel Xeon).", "r²SCAN single point (12 atoms, 500 k-points, spin-polarised): 44 s on 16 vCPUs (AMD EPYC).", "Together these used 36 vCPU-minutes."]}}